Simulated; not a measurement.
{"formula": "V5Al2", "space_group": "C2/m", "property": "relaxed structure and formation energy", "method": {"name": "r²SCAN", "program": "dft", "known_error": "On magnetic metals in our tests, it missed measured formation enthalpies by 0.08 eV per atom and volumes by 2% on average. Its competing phases and elements may have used any of our builds. Put on one zero, their energies agreed within 0.13 meV per atom in nine of ten, but about one magnetic run in fifty ended in another state."}, "notes": ["A learned potential took the relaxation's first steps, and DFT finished it. No distortion of lower symmetry was looked for, except any that an order of spins or orbitals brings, so the crystal may be unstable against one.", "The hull is built from a list of measured and predicted phases of these elements, in the same method. Most of those were relaxed by a learned potential and then loosely by DFT, which in a few left the potential's cell as it was.", "In our tests the cohesive energies of 22 transition metals missed by 0.4 eV per atom on average, and a compound carries its elements' errors in proportion.", "The states at the Fermi level are averaged over about 0.1 eV.", "A label such as V1 counts that element's sites, in the structure's order.", "The formation energy is relative to bcc V and fcc Al.", "Our list of phases has no other structure of this formula, so none was compared.", "r²SCAN can give a metal moments that are too large, or that the real one lacks, and can choose the wrong order."], "structure": {"cell": {"a": 9.171, "b": 3.224, "c": 6.75, "beta": 97.73}, "sites": [["V", "2a", 0, 0, 0], ["V", "4i", 0.1469, 0, 0.4209], ["V", "4i", 0.3057, 0, 0.8679], ["Al", "4i", 0.4182, 0, 0.284]], "relaxed_in": "r²SCAN", "before_relaxation": {"source": "a calculated one from the Alexandria database", "space_group": "C2/m", "cell": {"a": 9.264, "b": 3.181, "c": 6.74, "beta": 97.36}, "sites": [["V", "2a", 0, 0, 0], ["V", "4i", 0.1524, 0, 0.4216], ["V", "4i", 0.3023, 0, 0.8671], ["Al", "4i", 0.4214, 0, 0.2849]]}}, "values": {"formation_energy_eV_per_atom": -0.195, "energy_above_hull_meV_per_atom": 88, "cohesive_energy_eV_per_atom": 4.56, "band_gap_eV": 0.0, "states_at_fermi_level_per_eV_per_atom": 0.58, "unenhanced_sommerfeld_coefficient_mJ_per_K2_per_mol_of_atoms": 1.36, "density_g_per_cm3": 5.18, "volume_Å3_per_atom": 14.13, "magnetic_order": "antiferromagnetic", "kind_of_order_is_decided_in_this_method": true, "net_moment_μB_per_formula_unit": 0.0, "dimensions_of_bonding": 3, "is_polar": false, "nearest_neighbours_Å": {"V–V": 2.48, "V–Al": 2.69}, "neighbours": {"V1": "10 V (4 at 2.48 and 6 at 2.98 to 3.22 Å) and 4 Al at 2.69 Å", "V2": "9 V (4 at 2.60 to 2.61 and 5 at 2.98 to 3.22 Å) and 5 Al (2 at 2.69, 2 at 2.71 and 1 at 2.77 Å)", "V3": "10 V (6 at 2.48 to 2.70 and 4 at 3.05 to 3.22 Å) and 4 Al (2 at 2.70 and 2 at 2.86 Å)", "Al": "11 V at 2.69 to 2.86 Å and 1 Al at 3.09 Å"}, "lowest_mixture_of_other_formulas": [{"formula": "V3Al", "space_group": "Fm-3m", "share_of_atoms": 0.857, "formation_energy_eV_per_atom": -0.278, "structure_is_from": "our own calculations"}, {"formula": "VAl", "space_group": "Cmmm", "share_of_atoms": 0.143, "formation_energy_eV_per_atom": -0.31, "structure_is_from": "the Materials Project"}], "energy_above_that_mixture_meV_per_atom": 88}, "notes_on_the_results": {"notes": ["The relaxed crystal is itself among the listed phases, one from Alexandria."]}, "run_times": {"relaxation_and_ground_state": ["The learned potential PET-OMat, first guess at the structure, which DFT may not use (7 atoms): 10 s on 4 vCPUs (AMD EPYC).", "r²SCAN single point, 2 runs (7 atoms, spin-polarised): 7 s (108 k-points) and 46 s (960 k-points) on 4 vCPUs.", "r²SCAN relaxation (7 atoms, 432 k-points, spin-polarised, 7 steps): 4 s on one H100 GPU.", "r²SCAN single point, 2 runs (7 atoms): 13 s (480 k-points, light settings) and 21 s (108 k-points, spin-polarised) on 4 vCPUs (AMD EPYC).", "r²SCAN single point, 40 runs (spin-polarised): from 7 s (7 atoms, 480 k-points, light settings) to 26 s (7 atoms, 960 k-points) on 16 vCPUs (AMD EPYC), summing to 9.8 min.", "r²SCAN relaxation, 2 runs (7 atoms, spin-polarised, 7 steps): 23 s (384 k-points) and 36 s (400 k-points) on 16 vCPUs (AMD EPYC).", "r²SCAN single point with band energies (7 atoms, 960 k-points, bands at 598 k-points, spin-polarised): 25 s on 16 vCPUs (AMD EPYC).", "Together these used 3.1 vCPU-hours and 4 s of an H100."]}}